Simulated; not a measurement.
{"step": "Zn–O + HF → Zn–F + H–O", "site": "one of the stack's own Zn–O bonds", "place": "0.1 Å into the amorphous SiO₂ from interface 1, amorphous InGaZnO₄ under amorphous SiO₂", "stack": "amorphous SiO₂ on amorphous InGaZnO₄ (model 2)", "series": ["the reactions of one bond (at Zn58–O180, one of the stack's own Zn–O bonds) in a stack of amorphous SiO₂ on amorphous InGaZnO₄ (model 2), by the reagent", "the step X–Y + HF → X–F + H–Y (X and Y are the bond's own atoms), at the bonds of one interface in a stack of amorphous SiO₂ on amorphous InGaZnO₄ (model 2), at interface 1, amorphous InGaZnO₄ under amorphous SiO₂"], "model": "The clean cell has 245 atoms and is 11.0 × 11.0 Å in the plane. It repeats 14 Å of amorphous InGaZnO₄ and 13 Å of amorphous SiO₂, with no vacuum. The periodic stack has 14 Å of amorphous InGaZnO₄ and 13 Å of amorphous SiO₂, with two abrupt interfaces and no hydrogen. Both glasses were melted and quenched together, with walls to keep their cations from mixing, on the learned potential NEP89, and then annealed on the learned potential PET-MAD, while a restraint kept the layers from polarising along the normal. This one was chosen from 8 that r²SCAN relaxed, by their energies, gaps, built-in fields and odd coordinations. r²SCAN aged it by keeping whichever of 280 local disturbances lowered it, and relaxed its atoms and its period at a fixed area. It is one model of many possible local structures.", "method": "Plane-wave PAW DFT in our DFT code, with waves that fade out about a cutoff of 510 eV and end at 561, the one k-point (¼, ¼, ¼) and 0.01 eV of Gaussian smearing. A model of springs sketched routes for this step, with its possible partners and the sides from which they meet. A learned potential followed those, and proposed 2 routes. The meta-GGA r²SCAN took a single point at each one's top, and relaxed the ends of the lowest 1, with all atoms free in a fixed lattice. It ran a climbing-image nudged elastic band of five inner images on 1 of them. The screened hybrid HSE06 then relaxed that route's ends and band again. The values in the double range-separated hybrid HISS are single points on HSE06's structures. The values in r²SCAN+rVV10 and the GGA RPBE are single points on r²SCAN's structures. The periodic images of each stage's fitted dipole are removed by this study's own model of layered dielectrics. Every functional's start, top and end were solved with a search for lower electronic states. This is one step at one site of one model, and another mechanism can be lower. The energies have no vibrations, tunnelling or temperature.", "known_errors": "Against 10 measured activation energies of H₂'s reaction with dangling bonds and of the H's loss, with zero-point terms, HSE06 was 0.35 eV off on average (16% of their size). That missed our marks, but beat predicting no change between like cases. The others' mean misses were: HISS 0.36 eV (17%), r²SCAN 0.39 eV (18%). At the Si and Ge of a channel, its barriers counted from H₂ in the gas were on average 0.33 eV too low (21%), and its energies to free an H atom 0.48 eV too high (18%). Some of the measured barriers count from H₂ dissolved in the oxide, which could move that first error by 0.1 eV (6%) either way. Those are all in Si, SiGe, SiC or SiO₂, and no other material's, passivant's or step's energy was checked. In 162 cases drawn at random, a wider search from another seed found a top over 0.1 eV lower in r²SCAN for 11, by up to 1.05 eV (65% of its barrier). In 124 cases, VASP's r²SCAN barrier on the same structures differed by 0.01 eV on average (0.9%).", "notes": ["In HSE06 the program warned that an end may lie above its minimum, which would make the barrier from it too low.", "In HSE06 and r²SCAN an atom over 5 Å away moves by over 0.4 Å between the ends, so the energies may include a change in the stack itself."], "conventions": "The reaction energy is the end's less the start's. Each is this route's own local minimum, with the reactants or the products side by side, and their lowest form can lie well under it. Atoms keep their numbers in the clean stack, but for added ones and the site's own H, which follow those, and z runs across the layers. Each near atom is given in one periodic image, so a bond may cross the cell's edge. An IAO charge is an atom's charge in our DFT code's intrinsic atomic orbitals.", "bonds_in_HSE06": {"broken": ["In28–O180", "Zn58–O180", "F246–H247"], "formed": ["In28–F246", "Zn58–F246", "O180–H247"]}, "barrier_eV": {"HSE06": 0.56, "HISS": 0.61, "r²SCAN": 0.45, "r²SCAN+rVV10": 0.45, "RPBE": 0.44}, "reverse_barrier_eV": {"HSE06": 0.99, "HISS": 1.07, "r²SCAN": 0.97, "r²SCAN+rVV10": 0.96, "RPBE": 0.95}, "reaction_energy_eV": {"HSE06": -0.43, "HISS": -0.46, "r²SCAN": -0.51, "r²SCAN+rVV10": -0.52, "RPBE": -0.51}, "eV over the neutral site alone and HF in the gas": {"start": {"HSE06": 0.21, "HISS": 0.12, "r²SCAN": -0.02, "r²SCAN+rVV10": -0.2, "RPBE": 0.69}, "top": {"HSE06": 0.77, "HISS": 0.73, "r²SCAN": 0.44, "r²SCAN+rVV10": 0.25, "RPBE": 1.13}, "end": {"HSE06": -0.22, "HISS": -0.34, "r²SCAN": -0.53, "r²SCAN+rVV10": -0.71, "RPBE": 0.18}}, "agreement_of_the_functionals": {"spread_of_the_barrier": "0.17 eV, or 30% of HSE06's barrier", "all_give_the_reaction_energy_one_sign": true}, "paths": {"HSE06": {"distance_along_it_angstrom": [0.0, 0.41, 1.99, 3.57, 5.07, 6.62, 7.99], "uncorrected_energy_eV": [0.0, 0.0, 0.16, 0.56, 0.29, -0.12, -0.43], "lengths_angstrom": {"In28–O180": [2.12, 2.1, 2.13, 2.31, 2.3, 3.03, 3.67], "In28–F246": [3.47, 3.47, 2.79, 2.16, 2.12, 2.06, 2.04], "Zn58–O180": [2.17, 2.12, 2.13, 2.43, 3.27, 3.95, 4.28], "Zn58–F246": [4.45, 4.49, 3.78, 2.95, 2.24, 2.01, 1.99], "O180–H247": [1.77, 2.12, 1.6, 1.02, 0.97, 0.97, 0.96], "F246–H247": [0.93, 0.93, 0.94, 1.41, 1.76, 1.69, 1.95]}}, "r²SCAN": {"distance_along_it_angstrom": [0.0, 1.1, 2.15, 3.1, 4.55, 6.19, 7.69], "uncorrected_energy_eV": [0.0, 0.11, 0.22, 0.45, 0.23, -0.15, -0.51], "lengths_angstrom": {"In28–O180": [2.13, 2.13, 2.18, 2.33, 2.29, 2.92, 3.71], "In28–F246": [3.49, 2.99, 2.48, 2.16, 2.13, 2.06, 2.05], "Zn58–O180": [2.17, 2.14, 2.14, 2.39, 3.22, 3.93, 4.3], "Zn58–F246": [4.48, 4.0, 3.4, 2.99, 2.4, 2.01, 1.99], "O180–H247": [1.8, 1.65, 1.52, 1.03, 0.98, 0.97, 0.96], "F246–H247": [0.94, 0.95, 0.97, 1.39, 1.78, 1.75, 1.97]}}}, "hydrogen's_vibrations_in_r²SCAN": {"moving_atoms_with_all_others_held": ["H247"], "harmonic_modes_per_cm": {"start": [467, 693, 3616], "top": [952, 1027, 2472], "end": [457, 850, 3709]}, "note": "The top's unstable mode needs atoms that are held here, so it isn't among these, and the top's zero-point term keeps a mode too many.", "zero_point_energy_to_add_eV": {"barrier": {"H": -0.02, "D": -0.014}, "reverse_barrier": {"H": -0.035, "D": -0.025}, "reaction_energy": {"H": 0.015, "D": 0.011}}}, "rates": {"about": "Estimates as (kT/h) exp(−barrier/kT), with any zero-point term above, and with no entropy or tunnelling. They are for atoms that already lie as at that end, so the supply of a reactant isn't in them. A barrier under 0.15 eV has none, nor has a path with no top between its ends, or an end that is held or that lies over a dip. The isotope ratio is from the harmonic partition functions of the modes above. An error of 0.1 eV is a factor of 18 at 125 °C, and of 6 at 400 °C.", "forward at 125 °C": {"log10_per_second": {"HSE06": 6.1, "HISS": 5.5, "r²SCAN": 7.5, "r²SCAN+rVV10": 7.5, "RPBE": 7.6}, "spread_in_decades": 2.1, "rate_over_that_with_D_for_every_moving_H": 1.4}, "forward at 400 °C": {"log10_per_second": {"HSE06": 9.1, "HISS": 8.7, "r²SCAN": 9.9, "r²SCAN+rVV10": 9.9, "RPBE": 10.0}, "spread_in_decades": 1.3, "rate_over_that_with_D_for_every_moving_H": 1.3}, "reverse at 125 °C": {"log10_per_second": {"HSE06": 0.8, "HISS": -0.2, "r²SCAN": 1.1, "r²SCAN+rVV10": 1.2, "RPBE": 1.3}, "spread_in_decades": 1.5, "rate_over_that_with_D_for_every_moving_H": 1.5}, "reverse at 400 °C": {"log10_per_second": {"HSE06": 6.0, "HISS": 5.4, "r²SCAN": 6.1, "r²SCAN+rVV10": 6.2, "RPBE": 6.3}, "spread_in_decades": 0.9, "rate_over_that_with_D_for_every_moving_H": 1.3}}, "electrons_in_HSE06": {"gap of amorphous InGaZnO₄, eV": 2.62, "start": {"iao_charges": {"F246": -0.49, "H247": 0.45, "Zn58": 1.51, "O180": -0.96}}, "top": {"iao_charges": {"F246": -0.58, "H247": 0.42, "Zn58": 1.51, "O180": -0.86}}, "end": {"iao_charges": {"F246": -0.63, "H247": 0.42, "Zn58": 1.53, "O180": -0.85}}}, "ends_in_HSE06": {"start": [{"atom": "F246", "bonds_angstrom": {"H247": 0.933}}, {"atom": "H247", "bonds_angstrom": {"F246": 0.933}}, {"atom": "Zn58", "bonds_angstrom": {"O76": 1.864, "O183": 1.939, "O180": 2.172, "O113": 2.221}, "bond_angles_degrees": [76.8, 89.0, 109.8, 110.3, 111.5, 138.2]}, {"atom": "O180", "bonds_angstrom": {"Si151": 1.645, "In28": 2.118, "Zn58": 2.172}, "bond_angles_degrees": [90.5, 111.7, 127.3]}], "end": [{"atom": "F246", "bonds_angstrom": {"Zn58": 1.991, "In28": 2.041}, "bond_angles_degrees": [103.7]}, {"atom": "H247", "bonds_angstrom": {"O180": 0.958}}, {"atom": "Zn58", "bonds_angstrom": {"O76": 1.862, "O183": 1.917, "F246": 1.991, "O113": 2.235}, "bond_angles_degrees": [77.6, 81.5, 100.2, 114.9, 115.6, 144.2]}, {"atom": "O180", "bonds_angstrom": {"H247": 0.958, "Si151": 1.618}, "bond_angles_degrees": [116.5]}]}, "near_atoms_in_HSE06_angstrom": {"start": {"H247": [-0.18, -0.61, 0.92], "O180": [0.62, 0.49, -0.21], "F246": [-0.16, -1.19, 1.65], "In28": [1.98, -0.9, -1.06], "Si151": [0.99, 1.81, 0.7], "Zn58": [-0.07, 1.05, -2.19], "O204": [-2.69, -0.88, 0.43], "O76": [-1.77, 0.36, -2.49], "O118": [1.04, 1.61, 2.28], "O128": [-0.12, 2.91, 0.37], "O207": [2.38, -2.01, 0.8], "O113": [1.47, -0.29, -3.07], "O95": [-2.05, 0.34, 2.85], "O184": [2.48, 2.25, 0.21], "O120": [1.09, -2.55, -1.87], "O134": [0.16, -3.65, 0.38], "O99": [-1.24, 3.11, -2.07], "O195": [3.53, 0.25, 1.6], "Si158": [-0.41, 3.88, -0.88], "O183": [1.16, 2.29, -3.05], "O182": [2.19, -1.16, 3.35], "Si168": [1.67, -3.59, 0.81], "Si170": [1.07, 1.98, 3.85], "In24": [-2.89, 2.01, -3.08], "O130": [-0.36, 1.58, 4.44], "O116": [-0.08, -2.78, 3.97], "Ga17": [2.16, 1.12, -4.19]}, "top, those over 0.1 Å from the start": {"H247": [0.0, 0.0, 0.0], "O180": [0.71, 0.73, -0.08], "F246": [-0.18, -1.27, -0.59], "In28": [1.91, -0.98, -1.05], "Si151": [1.06, 2.03, 0.88], "Zn58": [-0.08, 1.09, -2.35], "O118": [1.08, 1.7, 2.42], "O128": [-0.03, 3.13, 0.53], "O95": [-1.97, 0.2, 2.84], "O184": [2.56, 2.35, 0.36], "O120": [1.42, -2.77, -1.96], "O99": [-1.18, 3.06, -1.99], "O182": [2.09, -1.1, 3.33], "Si170": [1.06, 1.99, 4.01]}, "end, those over 0.1 Å from the start": {"H247": [0.03, -0.02, 1.19], "O180": [0.6, 0.5, 1.76], "F246": [0.43, 0.07, -0.71], "In28": [2.05, -1.05, -1.23], "Si151": [0.96, 1.99, 1.25], "Zn58": [-0.13, 0.92, -2.43], "O76": [-1.86, 0.26, -2.58], "O118": [1.25, 2.78, 2.63], "O128": [-0.21, 2.67, 0.38], "O113": [1.48, -0.41, -3.22], "O184": [2.31, 2.03, 0.33], "O120": [1.12, -2.7, -1.97], "O99": [-1.27, 2.99, -2.08], "O195": [3.62, 0.17, 1.63], "Si158": [-0.43, 3.69, -0.85], "O183": [1.12, 2.18, -3.15], "O182": [2.26, -1.3, 3.36], "Si170": [1.15, 2.2, 4.14], "Ga17": [2.18, 1.05, -4.27]}}, "run_times": ["r²SCAN relaxation in our DFT code (245 atoms): 64 s on 16 vCPUs (AMD EPYC).", "r²SCAN single point with a search for lower states in our DFT code, 4 runs (245 to 247 atoms): 119 to 237 s each on 16 vCPUs (AMD EPYC, Intel Xeon).", "sketches of the reaction's routes from a model of springs: 4 s on 2 vCPUs (AMD EPYC).", "searches for saddles and their ends with a learned potential, and not DFT (247 atoms): 27 s on one shared H100.", "r²SCAN single point in our DFT code, 2 runs (247 atoms): 45 to 58 s each on 16 vCPUs (AMD EPYC).", "r²SCAN relaxation of a reaction's end in our DFT code, 2 runs (247 atoms): 162 to 210 s each on 16 vCPUs (Intel Xeon).", "r²SCAN elastic band in our DFT code (247 atoms): 1,117 s on 16 vCPUs (AMD EPYC).", "HSE06 relaxation in our DFT code (245 atoms): 499 s on 16 vCPUs (AMD EPYC).", "HSE06 single point with a search for lower states in our DFT code, 4 runs (245 to 247 atoms): 35 to 38 s each on one H200.", "HSE06 relaxation of a reaction's end in our DFT code, 2 runs (247 atoms): 18 to 20 s each on one H200.", "HSE06 elastic band in our DFT code (247 atoms): 104 s on one H200.", "HISS single point with a search for lower states in our DFT code, 4 runs (245 to 247 atoms): 53 to 61 s each on one H200.", "RPBE single point with a search for lower states in our DFT code, 4 runs (245 to 247 atoms): 85 to 147 s each on 16 vCPUs (AMD EPYC, Intel Xeon).", "r²SCAN+rVV10 single point with a search for lower states in our DFT code, 4 runs (245 to 247 atoms): 112 to 391 s each on 16 vCPUs (AMD EPYC, Intel Xeon).", "r²SCAN displacements of hydrogen in our DFT code, 3 runs (247 atoms): 168 to 249 s each on 16 vCPUs (AMD EPYC, Intel Xeon)."]}